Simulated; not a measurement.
{"formula": "AuTe2Br", "space_group": "Cm", "property": "orbital make-up of the electronic states", "method": {"name": "r²SCAN+rVV10, with Löwdin's projections of the states", "program": "our DFT code", "known_error": "In our tests on 61 crystals, our DFT code and VASP agreed within 0.05 eV on a centre and 1 point on a share nine times in ten, but another choice of orbitals often changes a share by 10 to 60% of itself, and typically moves a centre by 0.1 eV, or by 0.3 for an early metal's d and 0.7 for a metal's p."}, "notes": ["Our DFT code projects the states on free atoms' orbitals, made orthogonal by Löwdin's method, and our own script averages over energy, so counts and shares are approximate.", "A shell's centre is the mean energy of the middle 80% of its filled states, over all its element's atoms, and its marks are the means around their 10% and 90% points. Its count includes its share of the bonds, so a formally empty shell has one too.", "Energies are from the Fermi level, and states are counted down to −12 eV, or −17 for Te 5s, Te 5p and Br 4p. A shell may have gaps between its marks, so its centre is a mean and needn't be a level. Weight in a distant band can pull a mark far out, and the centre too.", "Densities of states are of both spins, and are converged to about 5%, except beside narrow peaks and in dips. Those at the Fermi level are averaged over about 0.1 eV, so beside a steep edge they take in its tail.", "The rest of the states lies in shells that aren't named, such as most elements' outer s, or in no orbital, as between the atoms. Most metals' empty p shells aren't projected on, so their neighbours' counts and shares take in part of that weight.", "These states are calculated without spin–orbit coupling, which would split Au 5d, Br 4p and Te 5p."], "structure": {"cell": {"a": 12.896, "b": 4, "c": 4.809, "beta": 105.98}, "sites": [["Au", "2a", 0, 0, 0], ["Te", "2a", 0.4136, 0, 0.6335], ["Te", "2a", 0.5864, 0, 0.3626], ["Br", "2a", 0.2375, 0, 0.9171]], "relaxed_in": "r²SCAN+rVV10", "starting_structure": "a calculated one from the Open Quantum Materials Database"}, "values": {"filled_shells": {"Au 5d": {"electrons_per_atom": 9.5, "centre_eV": -5.07, "lower_mark_eV": -6.4, "upper_mark_eV": -3.5}, "Te 5s": {"electrons_per_atom": 1.9, "centre_eV": -11.88, "lower_mark_eV": -13.4, "upper_mark_eV": -6.5}, "Te 5p": {"electrons_per_atom": 3.9, "centre_eV": -3.74, "lower_mark_eV": null, "upper_mark_eV": -1.4}, "Br 4p": {"electrons_per_atom": 5.5, "centre_eV": -2.62, "lower_mark_eV": -4.8, "upper_mark_eV": -1.4}}, "states_at_the_fermi_level_per_eV_per_atom": 0.067, "mean_states_per_eV_per_atom_in_ranges_from_the_fermi_level": {"−1.5 to 0 eV": 0.32, "−0.3 to 0 eV": 0.043, "0 to 0.3 eV": 0.12, "0 to 1.5 eV": 0.39}, "shares_at_the_fermi_level_percent": {"Te 5p": 67, "Br 4p": 13, "Au 5d": 13, "Te 5s": 3, "the rest": 4}, "states_at_the_fermi_level_per_eV_per_atom_of_its_element": {"Au 5d": 0.035, "Te 5s": 0.004, "Te 5p": 0.09, "Br 4p": 0.035}}, "ground_state": {"method": "r²SCAN+rVV10", "program": "our DFT code", "energy_above_hull_meV_per_atom": 18, "magnetic_order": "none"}, "notes_on_the_results": {"notes": ["Part of Te 5p lies far down, among the s bands, which pull its lower mark down to −6.7 eV, so that isn't given as a value.", "Within 1.5 eV of the Fermi level the density of states, per eV and atom and averaged over about 0.1 eV, is highest (1.21) at the lower end of that range. Within 1.5 eV of the Fermi level it is lowest (0.041) at −0.10 eV.", "The remaining notes are on the crystal's structure and ground state.", "The crystal lies 18 meV per atom above another structure of this formula, one built by analogy with a form of AuTe₂Cl, in space group Cmcm."]}, "run_times": {"this_property": ["Our DFT code, r²SCAN+rVV10 single point with density of states (4 atoms, 648 k-points, 4,046-point k-mesh for the density of states): 61 s on 16 vCPUs (Intel Xeon)."]}}